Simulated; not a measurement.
{"formula": "CaLaY", "space_group": "I4mm", "property": "electric field gradients and quadrupole couplings", "method": {"name": "r²SCAN", "program": "dft", "known_error": "In our tests on 74 crystals, none a known magnet or with a U, 83 quadrupole couplings lay typically 10% from the measured ones, but small ones can be far off, and in four salts with nearly degenerate d orbitals Fe's Mössbauer splittings were mostly 1.6 to 3 times too large."}, "notes": ["The gradients are for atoms at rest. Vzz is the tensor's principal value of largest size. A coupling is the size of eQVzz/h, for the isotope's tabulated quadrupole moment Q (Stone, IAEA, INDC(NDS)-0833, 2021).", "The gradients are those of the magnetic state, whose order, uneven filling of the orbitals or slight distortion can give a site a gradient or an asymmetry that the structure's symmetry forbids. Where it makes a site's atoms differ, the largest is given. An NQR line leaves out the hyperfine field of that order, which would split it.", "The remaining notes are on the crystal's structure and ground state.", "r²SCAN can give a metal moments that are too large, or that the real one lacks, and can choose the wrong order."], "caution": "Some of these results are doubtful; see the notes after them.", "values": {"sites": {"Ca": {"Vzz_1e21_V_per_m2": -0.81, "asymmetry": 0.11, "isotope": "43Ca", "quadrupole_coupling_size_MHz": 0.8, "highest_NQR_line_MHz": 0.171}, "La": {"Vzz_1e21_V_per_m2": -2.27, "asymmetry": 0.13, "Vzz_axis": "at 39° to its shortest bond (to Y)", "isotope": "139La", "quadrupole_coupling_size_MHz": 11.3, "highest_NQR_line_MHz": 2.42}, "Y": {"Vzz_1e21_V_per_m2": 2.28, "asymmetry": 0.17}}}, "structure": {"cell": {"a": 3.748, "c": 16.333}, "sites": [["Ca", "2a", 0, 0, 0], ["La", "2a", 0, 0, 0.3211], ["Y", "2a", 0, 0, 0.6699]], "relaxed_in": "r²SCAN", "starting_structure": "a calculated one from the Alexandria database"}, "ground_state": {"method": "r²SCAN", "program": "dft", "energy_above_hull_meV_per_atom": 59, "magnetic_order": "antiferromagnetic"}, "notes_on_the_results": {"notes": ["At Ca and Y, a coarser mesh of k-points may change the gradient by up to a quarter, or by 0.04 × 10²¹ V/m² where it is small."]}, "run_times": {"this_property": ["r²SCAN single point with electric field gradients, 2 runs (6 atoms, spin-polarised): 7.4 min (972 k-points) and 17 min (1,728 k-points) on 16 vCPUs (Intel Xeon)."]}}